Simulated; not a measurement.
{"formula": "K2Mg2Be3F12", "space_group": "P2_13", "property": "electric field gradients and quadrupole couplings", "method": {"name": "r²SCAN", "program": "dft", "known_error": "In our tests on 74 crystals, 83 quadrupole couplings of various elements lay typically 10% from the measured ones, and within 25% four times in five, though small ones can be far off."}, "notes": ["The gradients are for atoms at rest. Vzz is the tensor's principal value of largest size. A coupling is the size of eQVzz/h, for the isotope's tabulated quadrupole moment Q (Stone, IAEA, INDC(NDS)-0833, 2021). A site's number counts its element's sites in the structure's order.", "The remaining notes are on the crystal's structure and ground state.", "The gap of a halide in r²SCAN is typically 25 to 35% too narrow, by our tests."], "structure": {"cell": {"a": 9.854}, "sites": [["K", "4a", 0.0646, 0.0646, 0.0646], ["K", "4a", 0.2965, 0.2965, 0.2965], ["Mg", "4a", 0.5845, 0.5845, 0.5845], ["Mg", "4a", 0.8523, 0.8523, 0.8523], ["Be", "12b", 0.0406, 0.7288, 0.1267], ["F", "12b", 0.0022, 0.5806, 0.1526], ["F", "12b", 0.0176, 0.809, 0.2595], ["F", "12b", 0.0215, 0.9463, 0.7985], ["F", "12b", 0.0766, 0.1886, 0.7397]], "relaxed_in": "r²SCAN", "starting_structure": "a measured one from the Crystallography Open Database"}, "values": {"sites": {"K1": {"Vzz_1e21_V_per_m2": -0.055, "asymmetry": 0.0, "isotope": "39K", "quadrupole_coupling_size_MHz": 0.081, "highest_NQR_line_MHz": 0.04}, "K2": {"Vzz_1e21_V_per_m2": 1.5, "asymmetry": 0.0, "isotope": "39K", "quadrupole_coupling_size_MHz": 2.19, "highest_NQR_line_MHz": 1.09}, "Mg1": {"Vzz_1e21_V_per_m2": 0.24, "asymmetry": 0.0, "Vzz_axis": "along ⟨111⟩", "isotope": "25Mg", "quadrupole_coupling_size_MHz": 1.14, "highest_NQR_line_MHz": 0.342}, "Mg2": {"Vzz_1e21_V_per_m2": 0.2, "asymmetry": 0.0, "Vzz_axis": "along ⟨111⟩", "isotope": "25Mg", "quadrupole_coupling_size_MHz": 0.961, "highest_NQR_line_MHz": 0.288}, "Be": {"Vzz_1e21_V_per_m2": 0.074, "asymmetry": 0.47, "isotope": "9Be", "quadrupole_coupling_size_MHz": 0.095, "highest_NQR_line_MHz": 0.049}, "F1": {"Vzz_1e21_V_per_m2": 7.11, "asymmetry": 0.31}, "F2": {"Vzz_1e21_V_per_m2": 6.47, "asymmetry": 0.17}, "F3": {"Vzz_1e21_V_per_m2": 7.31, "asymmetry": 0.07}, "F4": {"Vzz_1e21_V_per_m2": 5.9, "asymmetry": 0.42}}}, "ground_state": {"method": "r²SCAN", "program": "dft", "energy_above_hull_meV_per_atom": 1, "magnetic_order": "none"}, "run_times": {"this_property": ["r²SCAN single point with electric field gradients (76 atoms, 54 k-points): 24 s on 16 vCPUs (AMD EPYC)."]}}